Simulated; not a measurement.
{"formula": "CaMgTe2", "space_group": "Pmmn", "property": "refractive index and optical absorption", "method": {"name": "r²SCAN+rVV10 by independent particles, moved to HSE06's gap, without excitons, local fields, phonons or spin–orbit coupling", "program": "dft", "known_error": "In our tests on 54 crystals with direct gaps over 1.2 eV, it missed the refractive index measured below the gap by 3% on average, while Abbe numbers were about a quarter too high, and absorption near the edge was often only half the measured."}, "notes": ["If p, d or f levels of Te form a band edge, spin–orbit coupling mixes them, which can brighten a weak or forbidden transition, though not one that parity forbids.", "The onsets share the error of HSE06's gap. In our tests on 150 semiconductors to which it gave 1 to 4 eV, HSE06 missed the measured gap by 0.3 eV on average, and was up to about 1 eV too narrow in ionic ones.", "The remaining notes are on the crystal's structure and ground state.", "The gap in r²SCAN+rVV10 is typically 20 to 30% too narrow, by our tests.", "With spin–orbit coupling a gap in r²SCAN+rVV10 is usually too narrow, so it needn't be nearer the real one than the gap without."], "caution": "Some of these results are doubtful; see the notes after them.", "values": {"refractive_index_at_long_wavelengths": 2.6, "electronic_permittivity": 6.78, "refractive_index_at_589_nm": 2.82, "refractive_index_at_589_nm_by_polarisation": {"along a": 2.81, "along b": 2.84, "along c": 2.83}, "birefringence_at_long_wavelengths": 0.015, "birefringence_at_589_nm": 0.031, "abbe_number": null, "onset_of_direct_absorption_at_1_per_μm_eV": 3.22, "onset_above_band_gap_eV": 0.98, "onset_of_direct_absorption_at_10_per_μm_eV": 3.55, "direct_absorption_at_589_nm_per_μm": 0, "efficiency_of_an_ideal_solar_cell_0.5_μm_thick_by_direct_absorption_percent": 2.1}, "structure": {"origin_choice": 2, "cell": {"a": 4.315, "b": 6.201, "c": 8.675}, "sites": [["Ca", "2a", 0.25, 0.25, 0.1286], ["Mg", "2a", 0.25, 0.25, 0.6213], ["Te", "2b", 0.25, 0.75, 0.1397], ["Te", "2b", 0.25, 0.75, 0.6089]], "relaxed_in": "r²SCAN+rVV10", "starting_structure": "a calculated one from the Alexandria database"}, "ground_state": {"method": "r²SCAN+rVV10", "program": "dft", "energy_above_hull_meV_per_atom": 38, "magnetic_order": "none"}, "notes_on_the_results": {"notes": ["Every transition is moved up by 0.20 eV, which makes the least direct gap 2.35 eV, as in HSE06. The band gap in HSE06 is 2.24 eV, and without phonons nothing is absorbed between the two.", "The transition across r²SCAN+rVV10's least direct gap, at Γ, is forbidden or nearly so: its Kane energy 2|p|²/m is under 0.01 eV. The first transition at that point whose mean Kane energy is 1 eV or more lies 0.78 eV higher.", "Direct absorption that is under 1 per μm, but can still matter in a thick piece, begins at the least direct gap of 2.35 eV.", "The polarisations' onsets lie close together: their spread, from where one reaches 1 per μm to where all do, is 0.05 eV.", "Up to 9 eV, the mean ε₂, smoothed by 0.1 eV, has peaks of 15 at 4.2 eV and 12 at 5.1 eV.", "The mean index rises by 0.1941 from 656 to 486 nm, for an Abbe number of 9.4, which doesn't count, since the crystal absorbs at or near those wavelengths.", "Sunlight (AM1.5G) offers 9.9 mA/cm² above the band gap of 2.24 eV, of which a film 500 nm thick on a mirror, with no reflection at its front, absorbs 1.2 by direct transitions. With only the radiative loss of a perfect absorber with that gap, a film's efficiency would be 2.1%.", "Spin–orbit coupling, which is left out, narrows the least direct gap by 0.27 eV, and may move the onsets by as much. The absorption at 589 nm could then be much stronger."]}, "run_times": {"this_property": ["HSE06 single point with band energies (8 atoms, 54 k-points, bands at 2 k-points): 12 s on 16 vCPUs (AMD EPYC).", "r²SCAN+rVV10 single point with independent-particle optics (8 atoms, 80 k-points, 40-point k-mesh for the optics, 104 bands, k·p interpolation between the k-points): 67 s on 4 vCPUs (AMD EPYC).", "r²SCAN+rVV10 single point with independent-particle optics (8 atoms, 80 k-points, 1 k-point for the optics, 26 empty bands): 16 s on 4 vCPUs (AMD EPYC).", "Together these used 8.7 vCPU-minutes."]}}